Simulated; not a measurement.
{"material": "amorphous Si₇₅Al₂₅ oxynitride with 49% N", "nominal_atomic_percent": {"Al": 9.98, "N": 29.45, "O": 30.65, "Si": 29.93}, "how_its_cells_were_made": "The learned potential PET-MAD-S 1.6 cooled 6 melts of about 101 atoms (starting temperature 3900 to 4300 K) at 85 to 95 K/ps, with its pressure corrected to DFT's, to 45% of their starting temperature, and then to 300 K in a few ps. VASP, in r²SCAN+rVV10 without spin, then relaxed each glass's atoms and volume at 0 K. Springs kept the hot anions from pairing. So fast a quench leaves more disorder than a real glass has, and the composition may really crystallise or unmix.", "cell": "Number 4 of 6. One cell's values scatter about the glass's.", "atoms_in_the_cell": {"Al": 10, "N": 30, "O": 30, "Si": 30}, "structure": {"method": "A learned potential's quench, last relaxed in r²SCAN+rVV10 by our DFT code.", "cubic_cell_side_angstrom": 10.528, "positions_angstrom": {"Al": [[3.95, 0.08, 8.58], [0.28, 7.49, 2.69], [4.28, 9.09, 4.67], [3.27, 10.28, 1.69], [5.63, 8.84, 0.18], [0.3, 3.83, 6.85], [9.83, 8.5, 5.35], [2.19, 8.06, 7.04], [6.59, 0.23, 8.3], [7.93, 4.77, 10.34]], "N": [[8.24, 6.99, 7.86], [2.74, 1.37, 8.88], [4.74, 2.75, 0.52], [3.34, 8.77, 8.6], [0.31, 3.3, 2.51], [3.33, 2.64, 3.65], [1.41, 3.7, 8.36], [5.11, 0.43, 7.3], [3.62, 6.82, 7.01], [6.95, 8.82, 1.53], [9.14, 3.83, 9.37], [6.04, 5.54, 6.36], [9.19, 2.07, 4.25], [1.36, 0.79, 4.59], [0.83, 3.55, 5.09], [0.46, 4.94, 0.36], [2.79, 4.44, 1.64], [7.29, 0.98, 0.91], [5.46, 2.8, 5.53], [0.33, 8.05, 6.78], [5.73, 7.55, 9.38], [0.45, 2.03, 10.48], [4.52, 3.43, 8.06], [5.34, 0.05, 9.85], [1.98, 9.93, 0.23], [2.36, 6.98, 0.28], [0.54, 8.73, 3.95], [8.28, 7.35, 5.23], [8.08, 1.18, 8.88], [2.42, 1.53, 1.45]], "O": [[9.07, 4.93, 3.99], [0.96, 5.95, 2.89], [6.41, 4.5, 9.6], [10.41, 0.63, 2.37], [6.0, 8.09, 6.9], [7.31, 0.22, 3.56], [3.88, 5.11, 9.86], [0.21, 6.86, 9.03], [2.73, 9.17, 5.68], [4.99, 0.11, 4.68], [8.93, 7.35, 2.67], [7.18, 0.87, 6.06], [4.7, 7.44, 4.6], [6.72, 6.12, 3.47], [9.33, 10.28, 4.97], [10.44, 7.64, 0.96], [7.22, 3.3, 7.45], [4.94, 6.06, 1.51], [9.19, 9.63, 0.51], [4.05, 8.76, 0.89], [7.58, 9.37, 9.18], [5.11, 0.42, 1.92], [8.16, 7.05, 10.49], [3.07, 9.53, 3.29], [2.79, 2.35, 6.34], [10.1, 5.4, 6.85], [5.45, 3.91, 2.98], [9.69, 2.52, 7.11], [3.9, 4.94, 4.92], [7.45, 4.79, 1.46]], "Si": [[8.24, 6.35, 3.87], [6.77, 10.39, 2.13], [7.16, 6.91, 6.5], [8.1, 0.9, 4.78], [5.62, 1.27, 0.48], [2.83, 2.81, 7.93], [7.41, 7.68, 9.13], [4.71, 7.7, 8.0], [4.93, 3.91, 9.66], [2.82, 8.56, 10.29], [4.53, 6.23, 5.68], [3.52, 5.73, 0.76], [5.51, 1.09, 5.85], [8.59, 8.18, 1.15], [0.3, 3.63, 9.7], [6.13, 5.21, 2.27], [4.57, 3.59, 4.32], [0.71, 6.56, 10.49], [1.83, 9.68, 4.38], [9.99, 6.8, 7.58], [2.07, 2.39, 4.87], [8.26, 0.19, 10.23], [1.87, 1.03, 10.25], [5.82, 3.84, 6.9], [8.54, 2.7, 8.21], [1.13, 4.68, 1.93], [10.32, 0.77, 4.0], [10.02, 3.58, 4.03], [3.46, 2.88, 1.88], [0.63, 1.89, 1.65]]}}, "density": {"method": "The volume that VASP's r²SCAN+rVV10 gave after the learned potential's quench.", "known_error": "It was 4% from the measured density (root mean square) in 45 oxide glasses and dense films.", "g_per_cm3": 2.86}, "thermal_conductivity": {"method": "Calculated by the harmonic theory of Allen and Feldman, in r²SCAN+rVV10 without spin, by our plane-wave PAW DFT code. That relaxed the cell's atoms again at its volume, to 0.003 eV/Å, and found its force constants by perturbation theory, at 500 eV and Γ. They were interpolated to 4×4×4 wavevectors, with the long-ranged forces of the Born charges. A mode's diffusivity sums its couplings to the others by the heat flux, and we gave that sum's delta function a Gaussian's standard deviation of 1.7 meV, which is four spacings of the lower half of the modes. The modes have Bose–Einstein statistics, and the structure is frozen at every temperature. Anharmonicity, the long free paths of sound waves, any electrons' heat and a film's interfaces are left out.", "known_error": "It usually reads low, and it failed its check on films. For about 55 bulk oxide glasses at room temperature, it gave a median 0.8 of the measured value, and 0.65 to 1.1 for eight in ten. About a quarter of those were measured as diffusivities, which we multiplied by our own heat capacities. For 19 oxide and nitride films the median was 0.8 too, but that range was 0.5 to 1.6, and it predicted the changes between one laboratory's films no better than assuming none. In–Zn and In–Ga–Zn oxides read 0.45 to 0.75, and no oxide of Hf or Zr could be checked. Other temperatures are nearly unchecked, and the cold values can be much lower still, as Si₃N₄'s was at 100 K.", "cautions": ["Some of these results are doubtful; see the notes after them."], "at_300_k_w_per_m_k": 1.2, "along_x_y_and_z_at_300_k_w_per_m_k": [1.23, 1.15, 1.22], "by_temperature_w_per_m_k": {"100 K": 0.465, "150 K": 0.733, "200 K": 0.935, "250 K": 1.09, "300 K": 1.2, "400 K": 1.35, "500 K": 1.45, "600 K": 1.51}, "notes_on_the_results": {"cautions": ["In this cell, halving or doubling the Gaussian changes the value at 100 K by 12%."]}}, "dielectric_response": {"method": "Perturbation theory in r²SCAN+rVV10 by our DFT code, on a shifted 2×2×2 mesh, with the ions' part from the harmonic modes at Γ. One soft mode can dominate that part in a cell.", "known_error": "These weren't themselves checked against measurements. In 356 oxide cells both constants were a median 2% above those of a method in VASP, whose static constant erred by about 25% against measured oxides. That one was 1.6 to 1.8 times too high for five of nine films with much La or Zr, and only 0.4 to 0.6 of the four highest measured constants, those of Nb₂O₅, SrTa₂O₆, LaLuO₃ and a bismuth borate.", "electronic_dielectric_constant": 3.24, "static_dielectric_constant": 7.1, "mean_born_charges_e": {"Al": 2.71, "N": -2.22, "O": -1.92, "Si": 3.24}}, "run_times": ["r²SCAN+rVV10 relaxation, perturbation theory with a field and Allen–Feldman sums in our DFT code (100 atoms): 419 s on 16 vCPUs (AMD EPYC)."]}